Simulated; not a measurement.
{"formula": "La2Ni3AlSi4", "space_group": "P-4m2", "property": "Bader charges", "method": {"name": "r²SCAN, with Bader's analysis of the density", "program": "our DFT code", "known_error": "In our tests on over 100 crystals, our DFT code's and VASP's mean charges of an element differed by 0.01 e in the median, and by about 0.3 e at most, in perchlorates, where our DFT code's match a calculation with all the electrons."}, "notes": ["Sites are numbered by element in the order of the structure's list, and are given only where an element's atoms differ by 0.05 e or more.", "A Bader charge is not an oxidation state: in a salt it's usually smaller, and in an alloy it also counts how the atoms share the space.", "Our own script averages the atoms' charges, and gives any maximum of the density on a bond between two like atoms of a non-metal or metalloid to those atoms.", "Electrons between the atoms, as in an electride, count as an atom's unless the density has a maximum there."], "values": {"mean_charges_e": {"La": 1.48, "Ni": -0.68, "Al": 1.75, "Si": -0.67}, "charges_of_unlike_sites_e": {"Ni1": -0.49, "Ni2": -0.77, "Si1": 0.01, "Si2": 0.01, "Si3": -1.34}, "mean_basin_volumes_Å3": {"La": 19.9, "Ni": 15.0, "Al": 7.6, "Si": 18.5}}, "structure": {"cell": {"a": 4.079, "c": 10.015}, "sites": [["La", "2g", 0, 0.5, 0.2605], ["Ni", "1a", 0, 0, 0], ["Ni", "2g", 0, 0.5, 0.6159], ["Al", "1b", 0.5, 0.5, 0], ["Si", "1c", 0.5, 0.5, 0.5], ["Si", "1d", 0, 0, 0.5], ["Si", "2g", 0, 0.5, 0.8564]], "relaxed_in": "r²SCAN", "starting_structure": "a calculated one from the Alexandria database"}, "ground_state": {"method": "r²SCAN", "program": "our DFT code", "energy_above_hull_meV_per_atom": 35, "magnetic_order": "none"}, "run_times": {"this_property": ["Our DFT code, r²SCAN single point with Bader charges (10 atoms, 576 k-points): 52 s on 4 vCPUs (AMD EPYC)."]}}